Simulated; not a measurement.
{"formula": "LaBeTiN3", "space_group": "P2_1/m", "property": "band gap", "method": {"name": "HSE06, without phonons or spin–orbit coupling, but for the values that name the coupling", "program": "dft", "known_error": "In our tests on 150 semiconductors to which it gave 1 to 4 eV, HSE06 missed the measured gap by 0.3 eV on average, and was up to about 1 eV too narrow in ionic ones."}, "notes": ["Coordinates of k are in the reciprocal axes of the conventional cell."], "values": {"band_gap_eV": 1.08, "gap_type": "indirect", "valence_top_at": "zone-boundary point k = (0.5, 0, −0.5)", "conduction_bottom_at": "Γ", "least_direct_gap_eV": 1.14, "least_direct_gap_at": "Γ", "band_gap_with_spin_orbit_eV": 1.08}, "structure": {"cell": {"a": 6.796, "b": 3.158, "c": 6.878, "beta": 107.52}, "sites": [["La", "2e", 0.2101, 0.25, 0.2397], ["Be", "2e", 0.0859, 0.25, 0.6036], ["Ti", "2e", 0.6691, 0.25, 0.151], ["N", "2e", 0.1332, 0.25, 0.8603], ["N", "2e", 0.5448, 0.25, 0.8429], ["N", "2e", 0.8259, 0.25, 0.4655]], "relaxed_in": "r²SCAN", "starting_structure": "a calculated one from the Alexandria database"}, "ground_state": {"method": "r²SCAN", "program": "dft", "energy_above_hull_meV_per_atom": 34, "band_gap_eV": 0.62, "magnetic_order": "none"}, "notes_on_the_results": {"notes": ["Spin–orbit coupling doesn't change the gap in r²SCAN on this structure, and so is taken not to change HSE06's."]}, "run_times": {"this_property": ["HSE06 single point with band energies (12 atoms, 120 k-points, bands at 3 k-points): 37 s on 16 vCPUs (Intel Xeon).", "HSE06 single point (12 atoms, 120 k-points): 27 s on 16 vCPUs (Intel Xeon).", "r²SCAN+SOC single point with band energies (12 atoms, 100 k-points, with a search for the band edges over many further k-points): 19 s on 16 vCPUs (Intel Xeon).", "Together these used 22 vCPU-minutes.", "Of these, the runs added for a study of the band edges with spin–orbit coupling (methods run: r²SCAN+SOC) used 5.1 vCPU-minutes.", "A calculation may also rest on runs that weren't added for it."]}}